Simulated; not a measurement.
{"formula": "SrSnSeS", "space_group": "Pmm2", "property": "Bader charges", "method": {"name": "r²SCAN+rVV10, with Bader's analysis of the density", "program": "our DFT code", "known_error": "In our tests on over 100 crystals, our DFT code's and VASP's mean charges of an element differed by 0.01 e in the median, and by about 0.3 e at most, in perchlorates, where our DFT code's match a calculation with all the electrons."}, "notes": ["A Bader charge is not an oxidation state: in a salt it's usually smaller, and in an alloy it also counts how the atoms share the space.", "Our own script averages the atoms' charges, and gives any maximum of the density on a bond between two like atoms of a non-metal or metalloid to those atoms.", "The values leave out spin–orbit coupling.", "The remaining notes are on the crystal's structure and ground state.", "With spin–orbit coupling a gap in r²SCAN+rVV10 is usually too narrow, so it needn't be nearer the real one than the gap without."], "caution": "The crystal's structure or ground state is in some doubt; see the notes after the results.", "values": {"mean_charges_e": {"Sr": 1.51, "Sn": 0.95, "Se": -1.29, "S": -1.18}, "mean_basin_volumes_Å3": {"Sr": 19.0, "Sn": 25.5, "Se": 36.2, "S": 31.5}}, "structure": {"cell": {"a": 4.229, "b": 5.996, "c": 4.424}, "sites": [["Sr", "1a", 0, 0, 0], ["Sn", "1d", 0.5, 0.5, 0.464], ["Se", "1c", 0.5, 0, 0.4959], ["S", "1b", 0, 0.5, 0.0785]], "relaxed_in": "r²SCAN+rVV10", "starting_structure": "a calculated one from the Alexandria database"}, "ground_state": {"method": "r²SCAN+rVV10", "program": "our DFT code", "energy_above_hull_meV_per_atom": 61, "magnetic_order": "none"}, "notes_on_the_results": {"notes": ["The remaining notes are on the crystal's structure and ground state.", "In r²SCAN+rVV10, a gap as narrow as this crystal's is often half the real one, or less."]}, "run_times": {"this_property": ["Our DFT code, r²SCAN+rVV10 single point with Bader charges (4 atoms, 350 k-points): 16 s on 4 vCPUs (AMD EPYC)."]}}